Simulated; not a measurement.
{"material": "A free film of rutile (P4₂/mnm) GeO2 with (110) faces, 4 layers of cations thick, in a 2×1 cell, at its crystal's own lattice, with 2 × (HF taken up) on each face of the cell", "series": ["A free film of a compound in the phase rutile (P4₂/mnm) with (110) faces, 4 layers of cations thick, in a 2×1 cell, at its crystal's own lattice, with 2 × (HF taken up) on each face of the cell. What changes is the compound.", "A free film of rutile (P4₂/mnm) GeO2 with (110) faces, 4 layers of cations thick, in a 2×1 cell, at its crystal's own lattice, with both faces ended alike. What changes is the ending.", "A free film of rutile (P4₂/mnm) GeO2 with (110) faces, 4 layers of cations thick, in a 2×1 cell, at its crystal's own lattice, with n × (HF taken up) on each face of the cell. What changes is the number n."], "method": "Plane-wave PAW DFT in VASP 6.6.1, with static nuclei and a 600 eV cutoff, on a neutral periodic film of Ge16O32F4H4 with 14 Å of vacuum and a dipole correction. It was cut from the crystal's r²SCAN+rVV10 structure (indexed on a cell of 4.404, 4.404 and 2.875 Å at 90.0°, 90.0° and 90.0°), with a face of 5.749 × 6.228 Å at 90.0°. Energies are on a 3×3 k-mesh. Levels are on a 3×4 one with Γ, which can miss a band's edge, and so are HSE06's energies, as differences from r²SCAN+rVV10's. One-shot HSE06 is HSE06's energy and levels on r²SCAN+rVV10's orbitals, without self-consistency. There is no vibrational energy, substrate or electrode. The learned potential PET-MAD, with an electrostatic term of ours, relaxed 491 arrangements of a face on 1 cut of the crystal, with the inside held, and then 48 whole films. It also relaxed 3 starts made from the forms that like films take at another thickness or strain, in a smaller cell or in a like compound. With steps from PET-MAD, r²SCAN+rVV10 relaxed 4 structures, and this is the lowest that keeps the phase. The others ended +0.02, +0.03 and +0.04 eV from it. No larger cell was searched, and no other phase unless this film or a like one fell into it. Its cations were cut only as they can be in the face's smallest cell. Every atom was free, with no symmetry. The other functionals' values are single points on that structure and on its crystal's. By our own marks, a film keeps its phase if at most a twentieth of its middle layers' bonds break, as few are new, and as vectors they lie within 0.35 Å of the crystal's on average. A bond that moves by over 1.2 Å counts as broken.", "known_errors": ["We have no measured energy for this sort of ending.", "The crystals' ionisation energies in HSE06, one-shot or self-consistent, against 9 from photoemission on oxides and GaN: 7% off on average (our mark is 10%), and 3 are too large in size; the changes between them are 71% off (mark 50%), and 24 of 27 go the right way. This missed our marks.", "A search with twice the effort, from another seed, found a lower form, by over 0.02 J/m², in 3 of 34 films with an ending or moved ions that keep their phase. The largest gain was 0.09 J/m², or 8% of their mean surface energy.", "The records give the forms so found, but a film with no such start may have missed as much.", "With hydrogen on the faces, the levels depend on which of several nearly tied arrangements is lowest. In 33 of our first 94 watered films with several forms, those within 0.1 eV of each other differed by over 0.5 eV in the vacuum's step, and by up to 1.9 eV, or 30% of an ionisation energy.", "In PBEsol, Quantum ESPRESSO's energies for each area differ from VASP's by 1.1% on average, in 82 of our bare films.", "On average over the 15 of our bare GeO2 films that had both, one-shot HSE06 differs from self-consistent HSE06 by 0.5% in the energy for each area, +0.01 eV (+0.1%) in the ionisation energy and -0.02 eV (-0.6%) in the gap."], "thickness_at_the_crystal's_density_nm": 1.25, "r²SCAN+rVV10_phase": "Of the 60 bonds that its middle has as cut, it has broken 0, and it has made 0 new. As vectors they lie 0.07 Å from the crystal's. The coordination there is 6.0. So it keeps its phase.", "energies": {"about": "The film's energy over that of its crystal and the gases, for the area of its two faces, so it's their mean. The cell takes up 4 HF, as free molecules at 0 K.", "surface_energy_J_per_m2": {"r²SCAN+rVV10": -0.175, "r²SCAN": -0.307, "PBEsol": -0.327, "LDA": -0.418, "one-shot HSE06": -0.247}, "the_compound's_usual_phase": "rutile (P4₂/mnm)", "the_film's_energy_over_that_phase's_crystal_and_the_gases_meV_per_cation": {"r²SCAN+rVV10": -48.8, "r²SCAN": -85.7, "PBEsol": -91.3, "LDA": -116.9, "one-shot HSE06": -69.0}, "coverage": "5.59 × (HF taken up) per nm²", "energy_of_the_change_from_the_bare_film_eV": {"for": "each (HF taken up)", "r²SCAN+rVV10": -1.785, "r²SCAN": -1.636, "PBEsol": -1.482, "LDA": -1.894, "one-shot HSE06": -1.424, "methods_agree_on_the_sign": "yes"}}, "r²SCAN+rVV10_stress": {"about": "The film's stress beyond its crystal's, as the mean of its two faces. It's positive where a face would shrink, and x is along the cell's first axis.", "surface_stress_N_per_m": {"xx": -0.36, "yy": 1.97, "xy": 0.0}}, "levels_eV": {"the_top's_vacuum_over_the_bottom's": {"r²SCAN+rVV10": 0.0, "r²SCAN": 0.0, "PBEsol": 0.0, "LDA": 0.0}, "about_the_edges": "Against the vacuum beside each face. The film's own edges are its last filled and first empty levels, wherever in the film they lie. The crystal's edges are those of the bulk, placed by the mean potential at the middle layers' cations, so they leave out surface states and confinement.", "the_film's_own_edges": {"r²SCAN+rVV10": {"top": {"ionisation_energy": 8.35, "electron_affinity": 5.39}, "bottom": {"ionisation_energy": 8.35, "electron_affinity": 5.39}, "gap": 2.96}, "one-shot HSE06": {"top": {"ionisation_energy": 9.26, "electron_affinity": 5.08}, "bottom": {"ionisation_energy": 9.26, "electron_affinity": 5.08}, "gap": 4.18}}, "the_crystal's_edges": {"r²SCAN+rVV10": {"top": {"ionisation_energy": 8.15, "electron_affinity": 5.69}, "bottom": {"ionisation_energy": 8.15, "electron_affinity": 5.69}, "gap": 2.46}, "one-shot HSE06": {"top": {"ionisation_energy": 9.05, "electron_affinity": 5.37}, "bottom": {"ionisation_energy": 9.05, "electron_affinity": 5.37}, "gap": 3.68}}, "change_in_the_crystal's_ionisation_energy_from_the_bare_film_as_the_faces'_mean": {"r²SCAN+rVV10": -0.39, "one-shot HSE06": -0.38, "methods_agree_on_the_sign": "yes"}}, "r²SCAN+rVV10_structure": {"about": "Coordinations are Hoppe's effective ones, with their weighted bond lengths. An anion's charge is Bader's, with its hydrogens'. A face's anions are those down to 1.2 Å under its outer layer of cations.", "space_group_within_0.05_A": "P2/m", "its_cut_leaves_two_like_faces": true, "the_crystal": {"coordination": 6.0, "bond_A": 1.887, "bader_charge_e": 2.6, "anions": ["8 O on 3 cations at 1.89 Å, -1.30 e"]}, "layers_of_cations_from_the_top": {"coordination": [5.9, 6.0, 6.0, 5.9], "bond_A": [1.884, 1.888, 1.888, 1.884], "bader_charge_e": [2.6, 2.59, 2.59, 2.6]}, "spacings_between_them_A": [3.114, 3.11, 3.113], "their_changes_from_the_crystal's_percent": [0.0, -0.1, 0.0], "each_face's_anions_and_any_foreign_ones_inside": {"top": ["2 F on 1 cation at 1.78 Å, -0.73 e", "4 O on 3 cations at 1.89 Å, -1.29 e", "2 OH on 2 cations at 1.93 Å, -0.58 e"], "bottom": ["2 F on 1 cation at 1.78 Å, -0.73 e", "4 O on 3 cations at 1.89 Å, -1.29 e", "2 OH on 2 cations at 1.93 Å, -0.58 e"]}, "cell_A": [[5.749, 0.0, 0.0], [0.0, 6.228, 0.0], [0.0, 0.0, 26.9]], "fractional_positions": {"F": "0.9992 0.5686 0.7400; 0.4992 0.5686 0.7400; 0.9992 0.9311 0.2600; 0.4992 0.9311 0.2600", "H": "0.9991 0.8557 0.7368; 0.4991 0.8557 0.7368; 0.9991 0.6439 0.2632; 0.4991 0.6439 0.2632", "O": "0.9992 0.9964 0.7197; 0.4992 0.9964 0.7197; 0.2492 0.3153 0.6786; 0.7492 0.3153 0.6786; 0.7493 0.7088 0.6679; 0.2493 0.7088 0.6679; 0.9992 0.0248 0.6281; 0.4992 0.0248 0.6281; 0.9993 0.4927 0.6035; 0.4993 0.4927 0.6035; 0.2493 0.8087 0.5597; 0.7493 0.8087 0.5597; 0.2493 0.1966 0.5554; 0.7493 0.1966 0.5554; 0.9993 0.5086 0.5135; 0.4993 0.5087 0.5135; 0.9993 0.9909 0.4865; 0.4993 0.9909 0.4865; 0.2493 0.3029 0.4446; 0.7493 0.3029 0.4446; 0.7493 0.6908 0.4403; 0.2493 0.6908 0.4403; 0.9993 0.0068 0.3965; 0.4993 0.0068 0.3965; 0.4992 0.4748 0.3719; 0.9992 0.4748 0.3719; 0.7492 0.7908 0.3321; 0.2492 0.7908 0.3321; 0.7493 0.1843 0.3214; 0.2493 0.1843 0.3214; 0.4991 0.5032 0.2803; 0.9991 0.5032 0.2803", "Ge": "0.9993 0.5133 0.6749; 0.4993 0.5133 0.6749; 0.2492 0.0117 0.6722; 0.7492 0.0117 0.6722; 0.2493 0.5020 0.5587; 0.7493 0.5020 0.5587; 0.4993 0.0032 0.5569; 0.9993 0.0032 0.5569; 0.9993 0.4963 0.4431; 0.4993 0.4963 0.4431; 0.2493 0.9975 0.4413; 0.7493 0.9975 0.4413; 0.2492 0.4879 0.3278; 0.7492 0.4879 0.3278; 0.9993 0.9863 0.3251; 0.4993 0.9863 0.3251"}}, "run_times": ["a crystal's r²SCAN+rVV10 relaxation in VASP, with steps from PET-MAD (6 atoms): 347 s on 16 vCPUs (AMD EPYC).", "a search of the faces with the learned potential PET-MAD, 5 runs (24 to 56 atoms): 70 to 233 s each on 16 vCPUs (AMD EPYC, Intel Xeon).", "a film's r²SCAN+rVV10 relaxation in VASP, with steps from PET-MAD, 7 runs (24 to 56 atoms): 463 to 2,491 s each on 16 vCPUs (AMD EPYC).", "relaxations with the learned potential PET-MAD, 2 runs (56 atoms): 25 to 32 s each on 8 vCPUs (AMD EPYC).", "a film's single points in VASP, in r²SCAN+rVV10, r²SCAN, PBEsol and the LDA, with Bader's charges by critic2, 2 runs (24 to 56 atoms): 715 to 1,516 s each on 16 vCPUs (Intel Xeon).", "a film's one-shot HSE06 single point in VASP, after one in r²SCAN+rVV10 (56 atoms): 1,270 s on 32 vCPUs (AMD EPYC).", "a crystal's single points in VASP, in r²SCAN+rVV10, r²SCAN, PBEsol and the LDA, with Bader's charges by critic2, 2 runs (6 to 12 atoms): 170 to 456 s each on 8 vCPUs (AMD EPYC, Intel Xeon).", "a crystal's one-shot HSE06 single point in VASP, after one in r²SCAN+rVV10, 3 runs (6 to 12 atoms): 287 to 627 s each on 16 vCPUs (AMD EPYC, Intel Xeon).", "a crystal's single points in VASP, in r²SCAN+rVV10, r²SCAN, PBEsol and the LDA, with Bader's charges by critic2 (6 atoms): 267 s on 16 vCPUs (AMD EPYC).", "a film's one-shot HSE06 single point in VASP, after one in r²SCAN+rVV10 (24 atoms): 902 s on 16 vCPUs (AMD EPYC).", "a molecule's r²SCAN+rVV10 relaxation in VASP, and its single points in the other functionals (2 atoms): 496 s on 16 vCPUs (AMD EPYC)."]}